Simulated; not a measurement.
{"formula": "Ca2HfH8", "space_group": "Imm2", "property": "electric field gradients and quadrupole couplings", "method": {"name": "r²SCAN", "program": "dft", "known_error": "In our tests on 74 crystals, 83 quadrupole couplings of various elements lay typically 10% from the measured ones, and within 25% four times in five, though small ones can be far off."}, "notes": ["The gradients are for atoms at rest. Vzz is the tensor's principal value of largest size. A coupling is the size of eQVzz/h, for the isotope's tabulated quadrupole moment Q (Stone, IAEA, INDC(NDS)-0833, 2021). A site's number counts its element's sites in the structure's order.", "Spin–orbit coupling is left out, which can move the gradients at and beside Hf. In our tests it moved some heavy elements' by next to nothing, and Bi's in Bi₂Se₃ by over half.", "Our tests had no ²H.", "The remaining notes are on the crystal's structure and ground state.", "The gap in r²SCAN is typically 20 to 30% too narrow, by our tests."], "values": {"sites": {"Ca": {"Vzz_1e21_V_per_m2": -2.01, "asymmetry": 0.59, "Vzz_axis": "towards a neighbouring H", "isotope": "43Ca", "quadrupole_coupling_size_MHz": 1.98, "highest_NQR_line_MHz": 0.409}, "Hf": {"Vzz_1e21_V_per_m2": 28.9, "asymmetry": 0.18, "isotope": "177Hf", "quadrupole_coupling_size_MHz": 2353, "highest_NQR_line_MHz": 503}, "H1": {"Vzz_1e21_V_per_m2": 0.65, "asymmetry": 0.49, "isotope": "2H", "quadrupole_coupling_size_MHz": 0.045, "highest_NQR_line_MHz": 0.039}, "H2": {"Vzz_1e21_V_per_m2": 0.46, "asymmetry": 0.05, "isotope": "2H", "quadrupole_coupling_size_MHz": 0.032, "highest_NQR_line_MHz": 0.024}, "H3": {"Vzz_1e21_V_per_m2": 0.48, "asymmetry": 0.23, "isotope": "2H", "quadrupole_coupling_size_MHz": 0.033, "highest_NQR_line_MHz": 0.027}}}, "structure": {"cell": {"a": 5.209, "b": 10.381, "c": 3.839}, "sites": [["Ca", "4d", 0, 0.3253, 0], ["Hf", "2a", 0, 0, 0.1294], ["H", "4c", 0.2518, 0, 0.4851], ["H", "4d", 0, 0.1567, 0.4264], ["H", "8e", 0.244, 0.3663, 0.4963]], "relaxed_in": "r²SCAN", "starting_structure": "a guess, made by putting other elements into another crystal's structure, and relaxing or resizing it with learned potentials"}, "ground_state": {"method": "r²SCAN", "program": "dft", "energy_above_hull_meV_per_atom": 0, "magnetic_order": "none"}, "run_times": {"this_property": ["r²SCAN single point with electric field gradients (11 atoms, 360 k-points): 17 s on 4 vCPUs (Intel Xeon)."]}}